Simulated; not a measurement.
{"formula": "Hf6FeZn2", "space_group": "P-62m", "property": "magnetic moments under pressure", "method": {"name": "r²SCAN, from cells of slightly less and more volume with the shape and atoms relaxed, at 0 K", "program": "dft", "known_error": "In our tests of r²SCAN on three strongly magnetic metals, the net moment's fall with pressure was within 12% of the measured one in two of them, but three times too small in YFe₂, and in 29 crystals whose d ln m/d ln V was 1 or more, another meta-GGA found no magnetic order in half, and typically differed by a factor of two in the rest."}, "notes": ["The values leave out spin–orbit coupling.", "The remaining notes are on the crystal's structure and ground state.", "r²SCAN puts the magnetic metals Cr, Fe and Co too low in energy beside many of their compounds, so one that has been made can seem unstable, most of all where that element is among its competing phases.", "r²SCAN can give a metal moments that are too large, or that the real one lacks, and can choose the wrong order."], "structure": {"cell": {"a": 7.734, "c": 3.321}, "sites": [["Hf", "3f", 0.3948, 0, 0], ["Hf", "3g", 0.7474, 0, 0.5], ["Fe", "1a", 0, 0, 0], ["Zn", "2d", "1/3", "2/3", 0.5]], "relaxed_in": "r²SCAN", "starting_structure": "a calculated one from the Alexandria database"}, "values": {"log_moment_slope_with_log_volume": 5.15, "hydrostatic_bulk_modulus_GPa": 110}, "ground_state": {"method": "r²SCAN", "program": "dft", "energy_above_hull_meV_per_atom": 74, "magnetic_order": "antiferromagnetic"}, "notes_on_the_results": {"notes": ["With 2% less and more volume (steps of 0.02 in ln V), and the shape and atoms relaxed, in the same magnetic order, the pressure changes by +2.27 and −2.12 GPa, which is a bulk modulus of 110 GPa. Each 1% of volume changes a by 0.29% and c by 0.41%.", "The integral of the spin density's size, which is 0.29 μB per atom, changes by −10.08% when squeezed and by +10.50% when stretched, so d ln m/d ln V is 5.15."]}, "run_times": {"this_property": ["r²SCAN relaxation in a fixed cell, 6 runs (18 atoms, 270 k-points, spin-polarised): from 5.2 min (4 steps) to 7.2 min (3 steps) on 16 vCPUs (Intel Xeon), summing to 38 min."]}}